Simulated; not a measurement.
{"formula": "Mg4Ir2B3", "space_group": "C2/m", "property": "Mössbauer parameters", "of": {"nucleus": "193Ir"}, "method": {"name": "r²SCAN", "program": "dft", "known_error": "These runs use's own PAW data, which differ from the ground state's."}, "notes": ["Spin–orbit coupling is left out, which can move the gradients at and beside Ir. In our tests it moved some heavy elements' by next to nothing, and Bi's in Bi₂Se₃ by over half."], "structure": {"cell": {"a": 8.582, "b": 4.818, "c": 6.863, "beta": 115.49}, "sites": [["Mg", "4i", 0.3029, 0, 0.1417], ["Mg", "4i", 0.3066, 0, 0.6565], ["Ir", "4i", 0.0144, 0, 0.7186], ["B", "2a", 0, 0, 0], ["B", "4h", 0, 0.3246, 0.5]], "relaxed_in": "r²SCAN", "starting_structure": "a calculated one from the Alexandria database"}, "values": {"sites": {"Ir": {"isomer_shift_mm_per_s": 1.21, "quadrupole_splitting_mm_per_s": 5.18, "Vzz_1e21_V_per_m2": 33.4, "asymmetry": 0.2, "Vzz_axis": "at 84° to its shortest bond (to B)"}}}, "ground_state": {"method": "r²SCAN", "program": "dft", "energy_above_hull_meV_per_atom": 0, "magnetic_order": "none"}, "notes_on_the_results": {"notes": ["The parameters are for atoms at rest. Velocities are for the γ ray of 73 keV. The splitting has the sign of eQVzz, for the ground level's tabulated quadrupole moment Q of +751 mb (Stone, IAEA, INDC(NDS)-0833, 2021).", "By Löwdin's projections in the DFT code, Ir's d orbitals hold 8.17 electrons, and dxy + dx²−y² − (dxz + dyz)/2 − dz² is −0.37, with z along the axis of Vzz. These counts move charge from anions to cations, so they compare only between sites with like neighbours, and to about 0.03 electron. A positive imbalance makes Vzz more positive, but uneven p orbitals, which aren't counted, often outweigh it.", "The isomer shift is against Ir metal, from the density at the nucleus by a straight line that is fitted to the measured shifts of 7 sites. So few sites make the known error itself unsure, and five of them are complex ions, which we calculated in salts of our own choice."]}, "run_times": {"this_property": ["r²SCAN single point with electric field gradients (9 atoms, 3,179 k-points): 28 s on 16 vCPUs (Intel Xeon).", "r²SCAN single point with electric field gradients on a coarser k-mesh as a check (9 atoms, 1,521 k-points): 93 s on 4 vCPUs (Intel Xeon).", "r²SCAN single point (9 atoms, 700 k-points): 14 s on 16 vCPUs (AMD EPYC).", "Together these used 17 vCPU-minutes."]}}